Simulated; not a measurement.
{"material": "LaAlO₃/SrGeO₃ on LaAlO₃(001)", "family": "junctions of perovskite oxides", "design": {"substrate": "LaAlO3", "face": "001", "first": "LaAlO3", "second": "SrGeO3"}, "junction": "LaAlO₃/SrGeO₃ on LaAlO₃(001)", "structure": "perovskite", "substrate": "LaAlO₃", "face": "(001)", "method": {"program": "dft", "version": "0.2.0 for most permittivities and relaxations of superlattices", "settings": "PAW at 520 eV. Each layer is relaxed in r²SCAN as a strained bulk crystal. Its band edges are those of a dielectric-dependent hybrid, which is PBE0 with its share of exact exchange set once to the inverse of the layer's electronic permittivity in r²SCAN. r²SCAN adds the shifts from a finer k-mesh and from spin–orbit coupling. The potentials at the atoms of an r²SCAN superlattice line up the two layers, whose middles are held while the interfaces relax, and the barriers are the mean of its two interfaces'."}, "check_against_measurements": {"summary": "The barrier for holes was compared with five measured junctions (Schafranek et al., 2011; Treske et al., 2015; Baniecki et al., 2017; Kim et al., 2019; Hoffmann et al., 2026), which are too few for a verdict. Two of the five are photoemission values that their authors think 0.3 and 0.4 eV too small, and two more junctions were left out since laboratories disagree. Its mean error was 0.58 eV in a value, more than the measured values' mean size of 0.34 eV, and 0.43 eV in a change between two junctions, which beats predicting no change (0.73 eV) only through one of the five. Two barriers calculated as 1.1 eV were measured as 0.16 and 0.30 eV, and one calculated as −0.54 eV as 0.15 eV. HSE06, which hadn't been chosen beforehand, did better on the same five, with 0.37 eV in a value and 0.16 eV in a change. The barrier for electrons did worse than predicting no change, with a mean error of 1.2 eV on six junctions, whose values were derived from valence offsets and gaps, or from tunnelling fits that their authors call underestimates (Kim et al., 2017 and 2019; Cho et al., 2021). Alloys and the gaps are unchecked.", "properties": {"barrier for holes": {"bar": "missed, with too few cases, an error in a change of 0.43 eV, against a bar of 0.35 and 0.73 for predicting no change, and an error in a value of 0.58 eV, against a bar of 0.17", "least_change_taken_as_resolved": "0.75 eV"}}, "failed": {"barrier for electrons": "an error in a change of 0.83 eV, against a bar of 0.13 and 0.27 for predicting no change"}}, "warnings": "An alloy is one small ordered cell, the interfaces are undoped, and the atoms don't vibrate. Whether a layer could be grown, or would relax its strain, separate or take another structure, is untested. Each bulk layer keeps a centre of inversion, so a ferroelectric is calculated unpolarised. The superlattice's free planes can polarise. In five junctions with a titanate, barring their moves in the plane changed the r²SCAN line-up by up to 0.05 eV. Relaxed in the DFT code's r²SCAN, eleven alloys' lattice constants lay from 0.1% below to 0.8% above the interpolated ones, so an alloy's strains can be out by that much. Two B cations in equal amounts are in rock-salt order, whose gap may be far from a random alloy's. The layers share an AO plane at one interface and a BO₂ plane at the other, and the barriers are the mean of the two. Those planes leave no charge even where the cations' valences differ, so any electron gas is left out.", "definitions": "The barrier for electrons is the second layer's conduction edge less the first's, and that for holes is the first's valence edge less the second's. Of the four methods, the last is the result, and the only one that the check against measurements speaks of. The substrate only sets the lattice in the plane. Strain is positive under tension, against a lattice that in an alloy is interpolated linearly between calculated ones.", "barriers_from_the_first_layer_into_the_second_eV": {"r²SCAN": {"electrons": -3.175, "holes": -0.063}, "HSE06": {"electrons": -3.086, "holes": 0.014}, "dielectric-dependent hybrid": {"electrons": -3.117, "holes": 0.059}, "that hybrid with spin–orbit coupling": {"electrons": -3.118, "holes": 0.058}}, "calculated_alignment": "between straddling and staggered, as one barrier is under 0.1 eV", "layers": [{"material": "LaAlO₃", "is_an_ordered_model_of_an_alloy": false, "strains_along_the_cell_vectors_in_the_plane_percent": [0.0, 0.0], "principal_strains_in_the_plane_percent": [-0.0, -0.0], "strain_along_the_growth_percent": -0.12, "mean_bonds_A": {"Al–O": 1.902}, "mean_B_O_B_angles_degrees": {"in the plane": 171.7, "across the plane": 168.6}, "electronic_permittivity_r2scan": 4.4, "share_of_exact_exchange": 0.227, "orbitals_of_the_edges_r2scan": {"valence": {"O 2p": 0.941, "La 5d": 0.051}, "conduction": {"O 2s": 0.064, "O 2p": 0.017, "La 5d": 0.891, "La 4f": 0.027}}, "gap_eV": {"r²SCAN": 4.238, "HSE06": 5.136, "dielectric-dependent hybrid": 5.679, "that hybrid with spin–orbit coupling": 5.68}, "structure_before_relaxing_A": {"symbols": ["O", "O", "O", "O", "O", "O", "O", "O", "O", "O", "O", "O", "Al", "Al", "Al", "Al", "La", "La", "La", "La"], "cell": [[5.363, 0.0, 0.0], [0.0, 5.363, 0.0], [0.0, 0.0, 7.584]], "positions": [[1.206675, 1.474825, -0.189611], [3.888175, 1.206675, 0.189611], [1.474825, 4.156325, -0.189611], [4.156325, 3.888175, 0.189611], [0.268135, 0.0, 1.896], [2.413365, 2.6815, 1.896], [1.206675, 1.474825, 3.981611], [3.888175, 1.206675, 3.602389], [1.474825, 4.156325, 3.981611], [4.156325, 3.888175, 3.602389], [-0.268135, 0.0, 5.688], [2.949635, 2.6815, 5.688], [0.0, 0.0, 0.0], [2.6815, 2.6815, 0.0], [0.0, 0.0, 3.792], [2.6815, 2.6815, 3.792], [2.6815, 0.0, 1.896], [0.0, 2.6815, 1.896], [2.6815, 0.0, 5.688], [0.0, 2.6815, 5.688]]}, "structure_after_relaxing_A": {"symbols": ["O", "O", "O", "O", "O", "O", "O", "O", "O", "O", "O", "O", "Al", "Al", "Al", "Al", "La", "La", "La", "La"], "cell": [[5.363, 0.0, 0.0], [0.0, 5.363, 0.0], [0.0, 0.0, 7.57505]], "positions": [[1.338779, 1.342792, 7.438268], [4.020279, 1.338708, 0.136782], [1.342721, 4.024292, 7.438268], [4.024221, 4.020208, 0.136782], [0.189403, 0.000193, 1.893763], [2.492097, 2.681693, 1.893763], [1.338779, 1.342792, 3.924307], [4.020279, 1.338708, 3.650743], [1.342721, 4.024292, 3.924307], [4.024221, 4.020208, 3.650743], [5.173597, -0.000193, 5.681288], [2.870903, 2.681307, 5.681288], [0.0, -0.0, 0.0], [2.6815, 2.6815, 0.0], [0.0, -0.0, 3.787525], [2.6815, 2.6815, 3.787525], [2.685952, -0.001027, 1.893763], [-0.004452, 2.680473, 1.893763], [2.677048, 0.001027, 5.681288], [0.004452, 2.682527, 5.681288]]}}, {"material": "SrGeO₃", "is_an_ordered_model_of_an_alloy": false, "strains_along_the_cell_vectors_in_the_plane_percent": [-0.28, -0.28], "principal_strains_in_the_plane_percent": [-0.28, -0.28], "strain_along_the_growth_percent": 0.21, "mean_bonds_A": {"Ge–O": 1.899}, "mean_B_O_B_angles_degrees": {"in the plane": 179.1, "across the plane": 178.7}, "electronic_permittivity_r2scan": 4.26, "share_of_exact_exchange": 0.235, "orbitals_of_the_edges_r2scan": {"valence": {"O 2p": 1.0}, "conduction": {"O 2s": 0.237, "O 2p": 0.009, "Ge 4s": 0.753}}, "gap_eV": {"r²SCAN": 1.0, "HSE06": 2.064, "dielectric-dependent hybrid": 2.621, "that hybrid with spin–orbit coupling": 2.62}, "structure_before_relaxing_A": {"symbols": ["O", "O", "O", "O", "O", "O", "O", "O", "O", "O", "O", "O", "Ge", "Ge", "Ge", "Ge", "Sr", "Sr", "Sr", "Sr"], "cell": [[5.363, 0.0, 0.0], [0.0, 5.363, 0.0], [0.0, 0.0, 7.618757]], "positions": [[1.206675, 1.474825, -0.19046], [3.888175, 1.206675, 0.19046], [1.474825, 4.156325, -0.19046], [4.156325, 3.888175, 0.19046], [0.268163, 0.0, 1.904689], [2.413337, 2.6815, 1.904689], [1.206675, 1.474825, 3.999838], [3.888175, 1.206675, 3.618919], [1.474825, 4.156325, 3.999838], [4.156325, 3.888175, 3.618919], [-0.268163, 0.0, 5.714068], [2.949663, 2.6815, 5.714068], [0.0, 0.0, 0.0], [2.6815, 2.6815, 0.0], [0.0, 0.0, 3.809378], [2.6815, 2.6815, 3.809378], [2.6815, 0.0, 1.904689], [0.0, 2.6815, 1.904689], [2.6815, 0.0, 5.714068], [0.0, 2.6815, 5.714068]]}, "structure_after_relaxing_A": {"symbols": ["O", "O", "O", "O", "O", "O", "O", "O", "O", "O", "O", "O", "Ge", "Ge", "Ge", "Ge", "Sr", "Sr", "Sr", "Sr"], "cell": [[5.363, 0.0, 0.0], [0.0, 5.363, 0.0], [0.0, 0.0, 7.621594]], "positions": [[1.339747, 1.341756, 7.606244], [4.021247, 1.339744, 0.015349], [1.341753, 4.023256, 7.606244], [4.023253, 4.021244, 0.015349], [0.021505, -3.1e-05, 1.905398], [2.659995, 2.681469, 1.905398], [1.339747, 1.341756, 3.826146], [4.021247, 1.339744, 3.795447], [1.341753, 4.023256, 3.826146], [4.023253, 4.021244, 3.795447], [5.341495, 3.1e-05, 5.716195], [2.703005, 2.681531, 5.716195], [-0.0, -0.0, 0.0], [2.6815, 2.6815, 0.0], [-0.0, -0.0, 3.810797], [2.6815, 2.6815, 3.810797], [2.681932, 2.1e-05, 1.905398], [-0.000432, 2.681521, 1.905398], [2.681068, -2.1e-05, 5.716195], [0.000432, 2.681479, 5.716195]]}}], "superlattice": {"thicknesses_A": {"LaAlO₃": 20.8, "SrGeO₃": 24.8}, "atoms_held": [1, 3, 6, 8, 11, 14, 17, 20, 23, 26, 29, 31, 34, 36, 39, 42, 45, 48, 51, 53, 56, 59, 63, 66, 70, 73, 76, 79, 82, 85, 89, 92, 95, 98, 102, 105, 108, 111, 115, 118], "structure_before_relaxing_A": {"symbols": ["O", "O", "O", "O", "O", "O", "O", "O", "O", "O", "O", "O", "O", "O", "O", "O", "O", "O", "O", "O", "O", "O", "O", "O", "O", "O", "O", "O", "O", "O", "O", "O", "O", "Al", "Al", "Al", "Al", "Al", "Al", "Al", "Al", "Al", "Al", "Al", "La", "La", "La", "La", "La", "La", "La", "La", "La", "La", "La", "O", "O", "O", "O", "O", "O", "O", "O", "O", "O", "O", "O", "O", "O", "O", "O", "O", "O", "O", "O", "O", "O", "O", "O", "O", "O", "O", "O", "O", "O", "O", "O", "O", "O", "O", "O", "O", "O", "O", "Ge", "Ge", "Ge", "Ge", "Ge", "Ge", "Ge", "Ge", "Ge", "Ge", "Ge", "Ge", "Ge", "Sr", "Sr", "Sr", "Sr", "Sr", "Sr", "Sr", "Sr", "Sr", "Sr", "Sr", "Sr", "Sr"], "cell": [[5.363, 0.0, 0.0], [0.0, 5.363, 0.0], [0.0, 0.0, 45.601568]], "positions": [[1.338779, 1.342792, 45.464786], [1.338779, 1.342792, 7.438268], [1.338779, 1.342792, 15.013318], [4.020279, 1.338708, 7.711832], [4.020279, 1.338708, 15.286882], [1.342721, 4.024292, 45.464786], [1.342721, 4.024292, 7.438268], [1.342721, 4.024292, 15.013318], [4.024221, 4.020208, 7.711832], [4.024221, 4.020208, 15.286882], [0.189403, 0.000193, 1.893763], [0.189403, 0.000193, 9.468813], [0.189403, 0.000193, 17.043863], [2.492097, 2.681693, 1.893763], [2.492097, 2.681693, 9.468813], [2.492097, 2.681693, 17.043863], [1.338779, 1.342792, 3.924307], [1.338779, 1.342792, 11.499357], [1.338779, 1.342792, 19.074407], [4.020279, 1.338708, 3.650743], [4.020279, 1.338708, 11.225793], [4.020279, 1.338708, 18.800843], [1.342721, 4.024292, 3.924307], [1.342721, 4.024292, 11.499357], [1.342721, 4.024292, 19.074407], [4.024221, 4.020208, 3.650743], [4.024221, 4.020208, 11.225793], [4.024221, 4.020208, 18.800843], [5.173597, 5.362807, 5.681288], [5.173597, 5.362807, 13.256338], [2.870903, 2.681307, 5.681288], [2.870903, 2.681307, 13.256338], [2.870903, 2.681307, 20.831388], [0.0, 0.0, -0.0], [0.0, 0.0, 7.57505], [0.0, 0.0, 15.1501], [2.6815, 2.6815, 7.57505], [2.6815, 2.6815, 15.1501], [0.0, 0.0, 3.787525], [0.0, 0.0, 11.362575], [0.0, 0.0, 18.937625], [2.6815, 2.6815, 3.787525], [2.6815, 2.6815, 11.362575], [2.6815, 2.6815, 18.937625], [2.685952, 5.361973, 1.893763], [2.685952, 5.361973, 9.468813], [2.685952, 5.361973, 17.043863], [5.358548, 2.680473, 1.893763], [5.358548, 2.680473, 9.468813], [5.358548, 2.680473, 17.043863], [2.677048, 0.001027, 5.681288], [2.677048, 0.001027, 13.256338], [0.004452, 2.682527, 5.681288], [0.004452, 2.682527, 13.256338], [0.004452, 2.682527, 20.831388], [1.339747, 1.341756, 22.721436], [1.339747, 1.341756, 30.34303], [1.339747, 1.341756, 37.964624], [4.021247, 1.339744, 22.752135], [4.021247, 1.339744, 30.373729], [4.021247, 1.339744, 37.995323], [4.021247, 1.339744, 0.015349], [1.341753, 4.023256, 22.721436], [1.341753, 4.023256, 30.34303], [1.341753, 4.023256, 37.964624], [4.023253, 4.021244, 22.752135], [4.023253, 4.021244, 30.373729], [4.023253, 4.021244, 37.995323], [4.023253, 4.021244, 0.015349], [0.021505, 5.362969, 24.642184], [0.021505, 5.362969, 32.263778], [0.021505, 5.362969, 39.885372], [2.659995, 2.681469, 24.642184], [2.659995, 2.681469, 32.263778], [2.659995, 2.681469, 39.885372], [1.339747, 1.341756, 26.562932], [1.339747, 1.341756, 34.184526], [1.339747, 1.341756, 41.80612], [4.021247, 1.339744, 26.532233], [4.021247, 1.339744, 34.153827], [4.021247, 1.339744, 41.775421], [1.341753, 4.023256, 26.562932], [1.341753, 4.023256, 34.184526], [1.341753, 4.023256, 41.80612], [4.023253, 4.021244, 26.532233], [4.023253, 4.021244, 34.153827], [4.023253, 4.021244, 41.775421], [5.341495, 3.1e-05, 20.831387], [5.341495, 3.1e-05, 28.452981], [5.341495, 3.1e-05, 36.074575], [5.341495, 3.1e-05, 43.696169], [2.703005, 2.681531, 28.452981], [2.703005, 2.681531, 36.074575], [2.703005, 2.681531, 43.696169], [0.0, 0.0, 22.736786], [0.0, 0.0, 30.35838], [0.0, 0.0, 37.979974], [2.6815, 2.6815, 22.736786], [2.6815, 2.6815, 30.35838], [2.6815, 2.6815, 37.979974], [2.6815, 2.6815, 0.0], [0.0, 0.0, 26.547583], [0.0, 0.0, 34.169177], [0.0, 0.0, 41.790771], [2.6815, 2.6815, 26.547583], [2.6815, 2.6815, 34.169177], [2.6815, 2.6815, 41.790771], [2.681932, 2.1e-05, 24.642184], [2.681932, 2.1e-05, 32.263778], [2.681932, 2.1e-05, 39.885372], [5.362568, 2.681521, 24.642184], [5.362568, 2.681521, 32.263778], [5.362568, 2.681521, 39.885372], [2.681068, 5.362979, 20.831387], [2.681068, 5.362979, 28.452981], [2.681068, 5.362979, 36.074575], [2.681068, 5.362979, 43.696169], [0.000432, 2.681479, 28.452981], [0.000432, 2.681479, 36.074575], [0.000432, 2.681479, 43.696169]]}, "structure_after_relaxing_A": {"symbols": ["O", "O", "O", "O", "O", "O", "O", "O", "O", "O", "O", "O", "O", "O", "O", "O", "O", "O", "O", "O", "O", "O", "O", "O", "O", "O", "O", "O", "O", "O", "O", "O", "O", "Al", "Al", "Al", "Al", "Al", "Al", "Al", "Al", "Al", "Al", "Al", "La", "La", "La", "La", "La", "La", "La", "La", "La", "La", "La", "O", "O", "O", "O", "O", "O", "O", "O", "O", "O", "O", "O", "O", "O", "O", "O", "O", "O", "O", "O", "O", "O", "O", "O", "O", "O", "O", "O", "O", "O", "O", "O", "O", "O", "O", "O", "O", "O", "O", "Ge", "Ge", "Ge", "Ge", "Ge", "Ge", "Ge", "Ge", "Ge", "Ge", "Ge", "Ge", "Ge", "Sr", "Sr", "Sr", "Sr", "Sr", "Sr", "Sr", "Sr", "Sr", "Sr", "Sr", "Sr", "Sr"], "cell": [[5.363, 0.0, 0.0], [0.0, 5.363, 0.0], [0.0, 0.0, 45.601568]], "positions": [[1.361523, 1.33862, 45.588071], [1.338779, 1.342792, 7.438268], [1.340903, 1.340791, 15.023979], [4.020279, 1.338708, 7.711832], [4.020891, 1.339716, 15.269286], [1.340966, 4.000953, 45.587669], [1.342721, 4.024292, 7.438268], [1.339732, 4.021788, 15.024133], [4.024221, 4.020208, 7.711832], [4.019449, 4.025497, 15.269426], [0.114286, -0.000867, 1.882322], [0.189403, 0.000193, 9.468813], [0.150433, 0.000537, 17.03891], [2.561423, 2.680856, 1.891474], [2.492097, 2.681693, 9.468813], [2.537792, 2.681676, 17.038616], [1.335253, 1.349149, 3.889877], [1.338779, 1.342792, 11.499357], [1.321659, 1.359452, 19.013634], [4.012526, 1.335615, 3.683017], [4.020279, 1.338708, 11.225793], [4.034428, 1.354002, 18.85114], [1.348711, 4.026811, 3.890234], [1.342721, 4.024292, 11.499357], [1.321137, 4.00382, 19.013303], [4.02601, 4.01317, 3.683196], [4.024221, 4.020208, 11.225793], [4.033876, 4.010397, 18.850752], [5.191564, 5.362777, 5.679657], [5.173597, 5.362807, 13.256338], [2.85269, 2.681112, 5.686323], [2.870903, 2.681307, 13.256338], [2.787315, 2.682011, 20.882117], [0.011742, -0.001904, -0.038222], [0.0, 0.0, 7.57505], [-0.007004, 0.000458, 15.149572], [2.6815, 2.6815, 7.57505], [2.688448, 2.681891, 15.149591], [-0.011729, -0.000247, 3.781862], [0.0, 0.0, 11.362575], [0.011144, 0.000405, 18.924868], [2.692521, 2.681331, 3.807279], [2.6815, 2.6815, 11.362575], [2.666627, 2.68188, 18.924167], [2.67274, 5.362364, 1.8913], [2.685952, 5.361973, 9.468813], [2.684512, 5.363404, 17.060668], [5.358831, 2.680616, 1.891355], [5.358548, 2.680473, 9.468813], [5.362016, 2.681912, 17.041472], [2.677255, 0.001095, 5.68292], [2.677048, 0.001027, 13.256338], [0.00527, 2.682599, 5.683122], [0.004452, 2.682527, 13.256338], [-0.000304, 2.681919, 20.75904], [1.326545, 1.358154, 22.668306], [1.339747, 1.341756, 30.34303], [1.341036, 1.339276, 37.953661], [4.035147, 1.351555, 22.795237], [4.021247, 1.339744, 30.373729], [4.023115, 1.34048, 37.998156], [4.020585, 1.359487, 0.115556], [1.328773, 4.007379, 22.668657], [1.341753, 4.023256, 30.34303], [1.339849, 4.021544, 37.953622], [4.037599, 4.009241, 22.795589], [4.023253, 4.021244, 30.373729], [4.022109, 4.022541, 37.998135], [4.002472, 4.018794, 0.115259], [0.069664, 5.363318, 24.644574], [0.021505, 5.362969, 32.263778], [0.040799, 5.362056, 39.887821], [2.619468, 2.681566, 24.64519], [2.659995, 2.681469, 32.263778], [2.640291, 2.680668, 39.873694], [1.342859, 1.340534, 26.582027], [1.339747, 1.341756, 34.184526], [1.342639, 1.346226, 41.822983], [4.022958, 1.339474, 26.511982], [4.021247, 1.339744, 34.153827], [4.015596, 1.340259, 41.746442], [1.343234, 4.02294, 26.581934], [1.341753, 4.023256, 34.184526], [1.348014, 4.019403, 41.823065], [4.02344, 4.023171, 26.511973], [4.023253, 4.021244, 34.153827], [4.021732, 4.013905, 41.746567], [5.277314, -1.2e-05, 20.883066], [5.330074, 1.9e-05, 28.452041], [5.341495, 3.1e-05, 36.074575], [5.301241, -0.000988, 43.676864], [2.716498, 2.681535, 28.451977], [2.703005, 2.681531, 36.074575], [2.753954, 2.680371, 43.68433], [-0.007632, 0.000142, 22.740478], [0.0, 0.0, 30.35838], [0.002012, -0.000524, 37.984612], [2.69022, 2.681679, 22.740733], [2.6815, 2.6815, 30.35838], [2.679516, 2.680989, 37.979112], [2.669292, 2.679801, -0.033876], [0.005461, 4.9e-05, 26.551252], [0.0, 0.0, 34.169177], [-0.004809, -0.001424, 41.80804], [2.679554, 2.681522, 26.551274], [2.6815, 2.6815, 34.169177], [2.686109, 2.680085, 41.773914], [2.684443, -1.1e-05, 24.649228], [2.681932, 2.1e-05, 32.263778], [2.681479, -0.001125, 39.881253], [5.364637, 2.681499, 24.656301], [5.362568, 2.681521, 32.263778], [5.363235, 2.680368, 39.881227], [2.675571, 5.36342, 20.789716], [2.682985, 5.363066, 28.458716], [2.681068, 5.362979, 36.074575], [2.679058, 5.360743, 43.672826], [0.000335, 2.68157, 28.459513], [0.000432, 2.681479, 36.074575], [0.00454, 2.679189, 43.672858]]}}, "run_times": ["r²SCAN relaxation of a strained layer in the DFT code, 4 runs (20 atoms): 16 to 27 s each on 16 vCPUs (AMD EPYC).", "r²SCAN bands and permittivity of a strained layer in the DFT code, 2 runs (20 atoms): 50 to 68 s each on 16 vCPUs (AMD EPYC).", "r²SCAN, HSE06, dielectric-dependent hybrid and spin–orbit levels of a strained layer in the DFT code, 2 runs (20 atoms): 105 to 230 s each on 16 vCPUs (AMD EPYC, Intel Xeon).", "r²SCAN relaxation of the superlattice (120 atoms): 226 s on 16 vCPUs (Intel Xeon)."]}